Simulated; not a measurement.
{"property": "binding of a point defect to a dislocation", "host": "GaAs", "host_structure": "zinc-blende", "dislocation": "90° Shockley partial", "burgers_vector": "1/6⟨112⟩, 2.31 Å long", "line": "⟨110⟩", "glide_plane": "{111}", "core": "As core", "form": "glide set, with the double-period reconstruction", "defect": "Ni in place of Ga", "series": ["Substitutes for Ga, and its vacancy, at the 90° Shockley partial (As core; double period) in GaAs, by defect", "Ni in place of Ga at the dislocations of GaAs, by dislocation"], "definition": "The defect's energy in the perfect crystal less that at its best place found at the core, each over the same cell without it, so that a positive value means attraction. The defect is defined by the atoms added and removed, and may take any shape. The main value has the Fermi level at the middle of each method's own gap, and on each side the charge that HSE06 makes stable there, among those found. The cores' own bands keep their filling.", "cell": "A periodic cell of 576 atoms, 16.0 Å long along the line, has two straight dislocations of opposite sign, joined by a ribbon of intrinsic stacking fault. Each lies 20 Å from the nearest other, and the cell was strained to cancel its mean stress, except along the line. The two cores are chemically unlike, and can carry opposite charges, which shifts each one's electrostatic potential. One dislocation takes the defect.", "method": "Plane-wave PAW DFT in our DFT code, at 0 K, with no vibrations or spin–orbit coupling. Every run has a cutoff of 330 eV (the middle of its fade, and below the program's default for many elements), with our DFT code's larger frozen core for As, and Gaussian smearing of 0.01 eV. r²SCAN relaxed the structures, at its own lattice. The values in HSE06 and a dielectric-dependent r²SCAN hybrid (8.6% exact exchange, which is 1/ε∞ in r²SCAN) are single points on those. Each supercell's energy follows our DFT code's search for lower electronic states, magnetic ones included. The reference is a perfect supercell of 576 atoms with the same length along the line. Forces are under 0.02 eV/Å, at the k-point (¼, ¼, ¼). Charged cells have Kumagai and Oba's correction, with r²SCAN's static permittivity (a mean of 13.7), and the two cells are aligned by the potential at the atoms farthest from the cores. A charge counts only where our own test finds its carriers bound to the defect, and not spread through the cell or along a core. A carrier that only a hybrid's own relaxation would trap is missed.", "search": "At the core the learned potential PET-OMat made 65 relaxations, from unlike sites and from random leaps. At each charge of the main search another learned potential relaxed 45 starts. DFT relaxed 17 structures: the lowest of those and some sites picked for their strain or bonding, and at other charges its own lowest and some with a bond opened. The perfect crystal was searched likewise, with 4 in DFT. At the charge −1 at the core, HSE06 was also run on a structure of higher spin (4 As at 2.31–2.43 Å, 0.6 Å from the core's middle), which in r²SCAN has 2 μB and lies 0.06 eV above the best. Each hybrid that ran at that charge takes the lower of the two, which in HSE06 and the dielectric-dependent r²SCAN hybrid is that structure.", "known_errors": "This kind of calculation missed its small check against measurements. In Si, r²SCAN binds neutral O 44% and neutral B 90% more strongly than measured, and neutral Au 53% more weakly, though measurements average over sites. A weaker check of sites, mostly against images of nitride alloys, passed with 9 of 10: in eight cases in GaN, AlN and diamond (four from one experiment) r²SCAN puts the solute on the observed side of the core, as its size alone would, and in GaN it picks the dislocation that gathers more Al, but not the one that gathers more Mg. Binding energies in other hosts, and the charge levels, are unchecked. In 15 repeats, a cell with 1.8 times the atoms changed r²SCAN's binding by 0.025 eV (3%) on average, and by up to 0.08 eV (20%) for a charged dopant in GaAs. In 5, a longer line changed it by 0.016 eV (1%) on average. In 29 random cases, two searches from different seeds, one twice as wide and neither with exchanges of atoms, gave main values within 0.05 eV in 25. For a vacancy and an interstitial in SiC they differed by 0.6 and 0.7 eV (19 and 66%). In 6 cases the energy at some charge differed by over 0.1 eV, so the other charges and the levels are less sure. On 67 bindings in 14 semiconductors, r²SCAN in VASP differed by 0.024 eV (2%) on average, and at most by 0.18 eV (43%), for Cu in InP. That leaves out five in which VASP ended in another spin state, and those in which it gave no value. In 58 tests of r²SCAN, PBEsol and RPBE on small cells, these settings gave forces within 0.5% of those at 600 eV with the default cores.", "doubts": ["A charged defect's binding here includes the electrostatic potential of a charged line, which depends on the distance to the other core, and in a real crystal on its screening.", "Some of these results are doubtful; see the notes after them."], "charge": {"at_the_core": -1, "in_the_perfect_crystal": -1}, "binding_energy_eV": {"r²SCAN": 0.86, "HSE06": 0.82, "dielectric-dependent r²SCAN hybrid": 0.8}, "agreement": "All find attraction. They span 0.06 eV, or 7% of their mean size.", "by_charge": {"+1": {"r²SCAN at the core": "leaves holes in a band", "r²SCAN in the perfect crystal": "leaves holes in a band"}, "0": {"r²SCAN at the core": "4 As at 2.30–2.33 Å, 3.0 μB, and metastable, as freeing carriers to a band gains 0.41 eV", "r²SCAN in the perfect crystal": "4 As at 2.35 Å, 3.0 μB"}, "−1": {"r²SCAN at the core": "4 As at 2.26–2.37 Å, 0.0 μB", "r²SCAN in the perfect crystal": "4 As at 2.35–2.37 Å, 2.0 μB", "binding_eV": {"r²SCAN": 0.86, "HSE06": 0.82}}, "−2": {"r²SCAN at the core": "4 As at 2.28–2.37 Å, 1.0 μB", "r²SCAN in the perfect crystal": "4 As at 2.32–2.35 Å, 1.0 μB, and metastable, as freeing carriers to a band gains 0.08 eV"}, "−3": {"r²SCAN at the core": "4 As at 2.23–2.36 Å, 0.0 μB, but not stable while the clean core is neutral, so the core itself may hold these carriers", "r²SCAN in the perfect crystal": "not calculated"}}, "charge_levels": {"about": "Transitions between the charges that count, in eV above the perfect crystal's valence edge, so with no shallow, hydrogen-like ones. HSE06 has only the charges that r²SCAN makes stable, or nearly so, in or near its gap, at the core or in the crystal. The core's are given only within the window in which the clean core stays neutral, as judged by the clean array's bands and by opening a bond to trap two carriers. Here it's narrowed by a deeper trap, which separate runs found by relaxing a guest's charged form without the guest.", "r²SCAN": {"crystal's_gap": 0.96, "in_the_perfect_crystal": {"0/−1": 0.29}, "window": [0.2, 0.51], "at_the_core": {"−1/−2": 0.44}, "binding_eV_with_the_Fermi_level_at_the_window's_ends": [0.77, 0.93]}, "HSE06": {"crystal's_gap": 1.36, "in_the_perfect_crystal": {"0/−1": 0.11, "−1/−2": 1.26}, "window": [0.25, 0.78], "at_the_core": {"−1/−2": 0.69}, "binding_eV_with_the_Fermi_level_at_the_window's_ends": [0.82, 0.91]}}, "by_place": {"about": "r²SCAN's binding at each unlike place that it relaxed, with the charge 0 there and in the perfect crystal. It leaves out 4 where the defect didn't hold that charge or the other dislocation changed, which may be lower.", "columns": ["x from the core's middle (Å)", "y", "the clean site's volume (% over the crystal's)", "nearest atoms", "binding (eV)"], "rows": [[-2.1, -6.2, -3.8, "4 As at 2.30–2.33 Å", 0.15], [-11.3, -9.4, 0.1, "4 As at 2.35 Å", 0.02, "between the dislocations"]]}, "structures_in_r²SCAN": {"about": "Of the main states. Atoms are given in Å from the guest, with z along the line, and at the core y normal to {111}. The crystal's nearest neighbours are 2.45 Å apart. A Löwdin charge depends on its basis, and suits only a comparison of the two places.", "clean_core": {"period_ang": 8.02, "in_8.02_ang_of_line": {"rings_of_3_4_5_or_7_atoms": {"5": 4, "7": 8}, "atoms_without_their_four_usual_neighbours": {"As bonded to 1 As and 3 Ga": 4}}, "shortest_and_longest_bonds_ang": {"Ga–As": [2.39, 2.58], "As–As": [2.51, 2.51]}, "least_and_greatest_bond_angle_deg": [94, 133]}, "at_the_core": {"ang_from_the_core's_middle": 1.1, "side": "away from the extra half-plane (stretched)", "clean_site's_Voronoi_volume_percent_over_the_crystal's": 3.0, "clean_site's_neighbours": {"As": 4}, "electron's_potential_energy_at_the_clean_site_over_the_far_atoms'_eV": -0.45, "nearest_atoms": "4 As at 2.26–2.37 Å", "ang_off_its_site": 0.06, "host_atoms_that_moved_over_0.3_bonds": 0, "Lowdin_charge_e": 0.59, "moment_added_to_the_cell_muB": 0.0, "charge_correction_eV": 0.05, "atoms": ["Ni 0.00 0.00 0.00", "As -1.21 -0.92 -1.67", "As 2.04 -1.01 -0.45", "As -0.82 2.18 -0.25", "As -0.06 -0.90 2.19", "Ga 1.52 3.12 -0.37", "Ga 3.29 -0.09 1.46", "As -3.60 -0.98 -0.64", "Ga -0.68 -3.31 1.79", "Ga 3.01 -0.08 -2.48", "As 2.82 2.36 1.60", "Ga -0.85 -3.38 -2.17", "Ga -2.02 3.18 1.66", "As 2.15 -1.05 3.39", "Ga 2.52 -3.40 -0.40", "Ga -1.53 -0.01 -3.98", "Ga -1.48 -0.06 4.00", "As 0.29 -4.27 -0.24", "Ga -2.03 3.16 -2.23", "As 2.79 2.38 -2.40"]}, "in_the_perfect_crystal": {"nearest_atoms": "4 As at 2.35–2.37 Å", "ang_off_its_site": 0.1, "host_atoms_that_moved_over_0.3_bonds": 0, "Lowdin_charge_e": 0.81, "moment_added_to_the_cell_muB": 2.0, "guest's_Hirshfeld_moment_muB": 1.25, "charge_correction_eV": 0.05, "atoms": ["Ni 0.00 0.00 0.00", "As 1.12 -0.80 1.90", "As -0.07 2.36 -0.14", "As -2.25 -0.73 -0.14", "As 1.03 -0.73 -2.01", "Ga 0.00 0.00 3.91", "Ga -1.17 3.26 1.85", "Ga 3.42 0.00 1.94", "Ga -3.47 0.01 1.85", "Ga 2.21 3.26 -0.10", "Ga 1.14 -3.23 1.94", "Ga -2.34 -3.18 -0.10", "Ga 3.36 0.01 -2.08", "Ga 1.11 -3.18 -2.08", "Ga -0.03 0.01 -4.07", "Ga -3.50 0.01 -2.08", "Ga -1.19 3.29 -2.08"]}}, "notes_on_the_results": {"doubts": ["The main value in HSE06 and the dielectric-dependent r²SCAN hybrid is for another structure at the core, which was relaxed with 2 μB, while r²SCAN's has 0."]}, "run_times": ["r²SCAN relaxation of the host alone in the dipole's cell, with a search for lower electronic states, in our DFT code (576 atoms): 49 s on one H100.", "a search of a defect's sites and shapes, with the learned potential PET-OMat, 2 runs (576 atoms): 156 to 169 s each on 16 vCPUs (AMD EPYC).", "r²SCAN relaxation of the defect in the dipole's cell, with a search for lower electronic states, in our DFT code, 17 runs (576 atoms): 76 to 166 s each on one H100.", "relaxations with a learned potential, and not DFT, 9 runs (576 atoms): 4 to 11 s each on one shared H100.", "HSE06 single point of the defect in the dipole's cell, with a search for lower electronic states, in our DFT code, 4 runs (576 atoms): 210 to 661 s each on one H100.", "HSE06 single point of the host alone in the dipole's cell, with a search for lower electronic states, in our DFT code (576 atoms): 87 s on one H200.", "r²SCAN relaxation of carriers that the clean core traps, in the dipole's cell, with a search for lower electronic states, in our DFT code, 2 runs (576 atoms): 57 to 72 s each on one H200.", "HSE06 single point of carriers that the clean core traps, in the dipole's cell, with a search for lower electronic states, in our DFT code (576 atoms): 92 s on one H200.", "dielectric-dependent r²SCAN hybrid single point of the defect in the dipole's cell, with a search for lower electronic states, in our DFT code, 3 runs (576 atoms): 225 to 528 s each on one H100.", "dielectric-dependent r²SCAN hybrid single point of the host alone in the dipole's cell, with a search for lower electronic states, in our DFT code (576 atoms): 120 s on one H200.", "r²SCAN relaxation of the host alone in the perfect supercell, with a search for lower electronic states, in our DFT code (576 atoms): 41 s on one H100.", "r²SCAN relaxation of the defect in the perfect supercell, with a search for lower electronic states, in our DFT code, 4 runs (576 atoms): 97 to 126 s each on one H100.", "HSE06 single point of the defect in the perfect supercell, with a search for lower electronic states, in our DFT code, 3 runs (576 atoms): 352 to 444 s each on one H100.", "HSE06 single point of the host alone in the perfect supercell, with a search for lower electronic states, in our DFT code (576 atoms): 87 s on one H200.", "dielectric-dependent r²SCAN hybrid single point of the defect in the perfect supercell, with a search for lower electronic states, in our DFT code (576 atoms): 342 s on one H100.", "dielectric-dependent r²SCAN hybrid single point of the host alone in the perfect supercell, with a search for lower electronic states, in our DFT code (576 atoms): 114 s on one H200."]}